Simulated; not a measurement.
{"material": "amorphous Si₀.₉Hf₀.₁O₂ on SiGe", "family": "amorphous insulators on silicon, germanium and other cubic channels", "design": {"channel": "SiGe", "host": "Si", "guest": "Hf", "share": 0.1, "nitrogen": 0}, "what": "band alignment of amorphous Si₀.₉Hf₀.₁O₂ and SiGe(001), as the mean of 10 stacks", "method": "A stack is periodic, with two abrupt interfaces on SiGe(001), and has no native oxide, interlayer, hydrogen or fixed charge. The insulator has just enough extra anions to take the electrons of the faces' cut bonds. The channel is an unstrained, ordered cell of eight atoms, and not a random alloy. The insulator was melted and quenched between the faces by the learned potential PET-MAD, with every mass set to 25 u, under restraints that keep the channel whole, its back bonds free of anions, the anions apart and the film unpolarised. Then r²SCAN relaxed it for up to about eight steps at one k-point, with the channel's inner planes held, and lined up the two sides by the potentials at their atoms. The insulator's edges are medians over 6 cells of the glass alone, which PET-MAD quenched and r²SCAN relaxed. They are from PBE0 with 1/ε∞ of exact exchange, in one snapshot of PET-MAD's zero-point and 300 K vibrations. The channel's edges are HSE06's at r²SCAN's lattice, with the valence edge raised as spin–orbit coupling raises r²SCAN's. The code is our DFT code, but for the channel's lattice and spin–orbit shift and the glass's ε∞, which are VASP's. The optical permittivity is from r²SCAN in VASP.", "check_against_measurements": {"summary": "This method failed its check, against internal photoemission from one group on 12 channels and photoemission from seven groups on silicon. Between channels, a change in the insulator's conduction edge over the channel's valence edge was 0.68 eV off (root mean square), where 0.5 was allowed and predicting no change gives 0.70. A change of insulator was 0.69 eV off for electrons, against 0.64, and 0.87 for holes, against 0.92. Without silica, both were about twice as far off as predicting no change. Against internal photoemission, the conduction edges of insulators other than silica lay 0.5 eV too low on silicon, on average, and 0.5 eV too high on germanium. Barriers for holes were 0.7 eV too high on average, and Al₂O₃'s and HfO₂'s on silicon 0.9 to 2.3 eV too high. Nine of the alloy channels weren't compared, SiGe among them. The channel's gap, which the barrier for electrons subtracts, is unchecked, as are the density, the permittivity and the bonds.", "properties": {}}, "caveats": ["The potential feels no long-range field, and it sets where the ions near the interface end up, and so the interface's dipole. Melting eight pairs again in r²SCAN moved their mean barriers by up to 0.7 eV, and the standard errors leave that out.", "A stack has a gap if r²SCAN gives it over 0.3 eV at its one k-point. The others are averaged in, and the mean is unsound if they are the majority.", "By our own rule, a cell is partly crystallised if its cations' strongest Bragg peak is over half a perfect crystal's. Glassy ones have 0.15 to 0.4 of it, and some lie between.", "The hybrid's gaps of these glasses can miss those of real films by about 2 eV either way. Silica's is 9.9 eV against a measured 8.9 (Afanas'ev and Stesmans, 2000)."], "percent_of_stacks_with_a_gap": 70.0, "channel_gap_ev": 0.881, "values": {"electron_barrier_ev": 3.207, "hole_barrier_ev": 5.045, "insulator_gap_ev": 9.132, "density_g_cm3": 2.778, "optical_permittivity": 2.253}, "standard_errors_of_sampling": {"electron_barrier_ev": 0.177, "hole_barrier_ev": 0.239, "insulator_gap_ev": 0.124, "density_g_cm3": 0.078, "optical_permittivity": 0.043}, "standard_deviation_between_stacks_ev": 0.516, "with_the_glass_edges_from": {"r2scan": {"electron_barrier_ev": 2.282, "hole_barrier_ev": 2.765}, "hse06": {"electron_barrier_ev": 2.583, "hole_barrier_ev": 3.609}, "dielectric_dependent_pbe0_at_rest": {"electron_barrier_ev": 3.589, "hole_barrier_ev": 5.275}}, "partly_crystallised_but_counted_with_the_rest": {"stacks": "0 of 10", "cells_of_the_glass": "0 of 6"}, "definitions": "The barrier for holes is the channel's valence edge less the insulator's, and that for electrons is the insulator's conduction edge less the channel's. By our own rule, the glass's valence edge passes over one filled level for every 20 anions, which in oxides usually puts it 0.2 to 0.7 eV under the highest, and with nitrogen can put it further. Its conduction edge passes over up to as many empty levels that are spread over fewer than ten atoms.", "run_times": ["r²SCAN and HSE06 on the channel's crystal in our DFT code (8 atoms): 40 s on 16 vCPUs (AMD EPYC).", "melt, quench and vibrations of the glass with PET-MAD, 6 runs (114 atoms): 2,569 to 2,647 s each on 4 vCPUs (AMD EPYC).", "r²SCAN relaxation of the glass in our DFT code, 6 runs (114 atoms): 123 to 323 s each on 16 vCPUs (AMD EPYC, Intel Xeon).", "levels of the glass in our DFT code, once with HSE06 and twice with dielectric-dependent PBE0, 6 runs (114 atoms): 223 to 369 s each on 16 vCPUs (AMD EPYC, Intel Xeon).", "melt and quench of the insulator on the channel with PET-MAD, 10 runs (236 atoms): 541 to 1,343 s each on 16 vCPUs (AMD EPYC, Intel Xeon).", "r²SCAN relaxation of the stack in our DFT code, 10 runs (236 atoms): 123 to 351 s each on 16 vCPUs (AMD EPYC, Intel Xeon)."]}